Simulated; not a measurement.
{"formula": "Li3P7", "space_group": "P2_12_12_1", "property": "self-trapping of a carrier as a small polaron", "of": {"carrier": "hole"}, "method": {"name": "r²SCAN supercell at one k-point, searched from several distortions in PBEsol, with the carrier's self-interaction avoided by taking its energy from an orbital of the distorted, neutral cell and its forces from a run with a twentieth of it", "program": "VASP 6.6.1, with our DFT code for the permittivities", "known_error": "In 34 cases in oxides and halides, of which only three were free holes, it agreed with measurement on whether a carrier traps itself."}, "notes": ["A starting distortion around a single atom was calculated for P, and for no other element.", "Only a few of the crystal's bonds and sites were distorted, so a trap elsewhere isn't ruled out.", "The remaining notes are on the crystal's structure and ground state.", "The gap in r²SCAN is typically 20 to 30% too narrow, by our tests."], "structure": {"cell": {"a": 7.625, "b": 9.831, "c": 10.536}, "sites": [["Li", "4a", 0.0703, 0.0255, 0.0147], ["Li", "4a", 0.0977, 0.801, 0.8093], ["Li", "4a", 0.1508, 0.6929, 0.3161], ["P", "4a", 0.0334, 0.9298, 0.2343], ["P", "4a", 0.0339, 0.9436, 0.566], ["P", "4a", 0.0945, 0.6334, 0.0048], ["P", "4a", 0.1265, 0.2816, 0.0046], ["P", "4a", 0.1366, 0.0483, 0.3882], ["P", "4a", 0.1841, 0.4287, 0.6178], ["P", "4a", 0.218, 0.3747, 0.1805]], "relaxed_in": "r²SCAN", "starting_structure": "a calculated one from the Materials Project"}, "values": {"trapping_energy_eV": 0.0}, "ground_state": {"method": "r²SCAN", "program": "our DFT code", "energy_above_hull_meV_per_atom": 3, "magnetic_order": "none"}, "notes_on_the_results": {"notes": ["The supercell has 80 atoms, and its images lie 12.4 Å apart. In that cell, at one mean-value k-point, away from Γ, VASP relaxed seven starting distortions with PBEsol, in which none bound the hole, and then the likeliest of them with r²SCAN. In r²SCAN, at that k-point, the undistorted cell's highest filled orbital is 96% on P, counting only what lies within spheres about the atoms.", "No self-trapped hole was found. From the likeliest starting structure it spread too far to count as localised in both functionals, even when the forces that it exerts on the atoms were artificially increased. So the trapping energy is given as 0. A large polaron, wider than the cell, isn't ruled out."]}, "run_times": {"this_property": ["Our DFT code, r²SCAN single point (40 atoms, 3×3×3 k-mesh): 8 s on 16 vCPUs (AMD EPYC).", "Our DFT code, r²SCAN DFPT Γ-point phonons, permittivity and Born charges with their ground state (40 atoms, 24 k-points, further k-points of its own for the field's response): 3.8 min on 16 vCPUs (AMD EPYC)."]}}